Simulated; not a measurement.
{"molecule": "NiHCl", "what": "The cross section and rate for the ionisation of chlorohydridonickel by electrons, with its polarisability, in the gas", "formula": "HClNi", "about": "Each species is calculated as one molecule in vacuum, in its lowest form found. Molecules are chosen to fill series, and some have never been made.", "series": ["The ions of MHCl, in the gas", "The ions of NiClX, in the gas", "The ions of NiHX, in the gas", "The ions of NiH₂₋ₙClₙ, in the gas"], "method": {"structure": "The lowest form found of the neutral, a triplet, from starts that the learned potential OrbMol-v2 proposed. It was relaxed in ωB97X-D3(BJ), in PySCF.", "cross_section": "The binary-encounter-Bethe (BEB) model of Kim and Rudd (Phys. Rev. A 50, 3954), a formula with no fitted constant, on the binding and kinetic energies of Hartree–Fock orbitals from PySCF 2.15.1. Those are in def2-TZVP. The level with the largest share (88%) of the orbital that ωB97X-D3(BJ)'s ion lacks is moved to ωB97M-V's vertical ionisation energy, as is any that lies above that, and the others keep Hartree–Fock's energies, which are often too deep. The rates depend strongly on those levels, so they're rougher than the peak. It's the total over all the ions that a collision gives, but leaves out excitation followed by autoionisation. Orbitals of like energies are listed together. Atoms beyond Ne have that basis uncontracted, and SBKJC core potentials, after Huo and Kim (Chem. Phys. Lett. 319, 576). Ionisation from those cores is left out.", "on_G₀W₀'s_levels": "The same sum, on ωB97X-D3(BJ)'s orbitals in that basis, with their binding energies from PySCF's G₀W₀ (density-fitted, by analytic continuation), and with no level moved. Each estimates a band of the photoelectron spectrum, without spin–orbit coupling, though beyond about 20 eV a real band often breaks up into satellites. Levels that DFT puts deeper than 40 eV only keep DFT's energies, and are marked so. A level's make-up is Löwdin's, in the free atoms' orbitals. Each spin has levels of its own, which only roughly stand for the ion's multiplets.", "dipole_and_polarisability": "ωB97M-V without its VV10 term, in PySCF, with all electrons in x2c-TZVPPall and diffuse functions. The polarisability is the electronic part alone, from the dipole in small static fields."}, "checks_against_measurements": ["On 1 measured peak cross section of a transition metal's compound, BEB on Hartree–Fock's levels is off by 0.30 Å² (2.0%), but that is too few to judge. BEB on G₀W₀'s levels is off by 9.7%.", "The rates, and the cross sections away from the peak, aren't checked.", "On 23 measured first photoelectron bands of transition metals' compounds (mostly closed shells), G₀W₀ is off by a mean of 0.25 eV (2.6%) and at most 0.7 eV, which passes the limit of 5% that was set beforehand. Their deeper levels aren't checked.", "On 16 measured polarisabilities (of hydrides, halides, three metallocenes and OsO4), ωB97M-V is off by a mean of 0.31 Å³ (3.6%), which passes the limit of 6% that was set beforehand, as do its trends. It had no case like this one, so this counts as unchecked."], "vertical_ionisation_energy_eV": {"ωB97M-V": 11.07, "PBE0-D3(BJ)": 10.94, "r²SCAN-D4": 10.73, "B2GP-PLYP-D3(BJ)": 11.19, "CCSD(T)": 11.12}, "Hartree–Fock_orbitals_[binding_eV,kinetic_eV,electrons]": [[11.4, 22.9, 1], [11.9, 27.9, 2, "moved to the ionisation energy"], [12.1, 23.1, 3], [13.4, 32.8, 1], [13.6, 38.0, 1], [18.4, 230.0, 2], [18.8, 236.7, 1], [20.5, 243.1, 3], [22.0, 244.0, 2], [28.5, 16.3, 1], [28.6, 18.8, 1], [87.6, 125.9, 3], [94.6, 127.6, 3], [134.3, 66.3, 1], [140.1, 66.9, 1]], "BEB_cross_section_Å²": {"12 eV": 0.135, "15 eV": 1.17, "20 eV": 2.77, "30 eV": 4.83, "50 eV": 6.44, "70 eV": 6.74, "100 eV": 6.55, "200 eV": 5.34, "500 eV": 3.33, "1000 eV": 2.09}, "its_peak": {"eV": 72, "Å²": 6.74}, "BEB_rate_coefficient_for_Maxwellian_electrons_m³_per_s": {"kT = 2 eV": {"value": 1.5e-16, "with_the_methods'_highest_and_lowest_ionisation_energies": [1.5e-16, 1.7e-16]}, "kT = 3 eV": {"value": 1.4e-15, "with_the_methods'_highest_and_lowest_ionisation_energies": [1.4e-15, 1.5e-15]}, "kT = 5 eV": {"value": 9.6e-15, "with_the_methods'_highest_and_lowest_ionisation_energies": [9.4e-15, 9.9e-15]}, "kT = 10 eV": {"value": 4.9e-14, "with_the_methods'_highest_and_lowest_ionisation_energies": [4.9e-14, 5e-14]}}, "on_G₀W₀'s_levels": {"G₀W₀_levels_[binding_eV,kinetic_eV,electrons,make-up]": [[11.2, 46.9, 1, "91% Cl 3p"], [11.3, 38.5, 2, "74% Cl 3p"], [11.4, 22.5, 1, "80% Cl 3p"], [11.7, 22.0, 1, "71% Cl 3p, 25% H 1s"], [11.8, 59.3, 1, "64% Cl 3p"], [12.3, 124.0, 1, "49% Ni 3d, 23% H 1s"], [12.5, 68.3, 1, "47% Cl 3p, 25% Ni 4s"], [13.0, 239.2, 1, "100% Ni 3d"], [13.7, 218.8, 1, "92% Ni 3d"], [14.1, 136.6, 1, "57% Ni 3d, 26% Cl 3p"], [14.6, 235.9, 2, "96% Ni 3d"], [14.9, 231.5, 1, "96% Ni 3d"], [15.5, 233.3, 1, "95% Ni 3d"], [15.9, 204.4, 1, "84% Ni 3d"], [24.3, 16.4, 2, "93% Cl 3s"], [75.9, 125.5, 3, "100% Ni 3p", "DFT's"], [78.7, 126.6, 3, "100% Ni 3p", "DFT's"], [116.9, 66.0, 1, "99% Ni 3s", "DFT's"], [119.5, 66.4, 1, "99% Ni 3s", "DFT's"]], "BEB_cross_section_Å²": {"12 eV": 0.151, "15 eV": 1.13, "20 eV": 2.73, "30 eV": 4.82, "50 eV": 6.59, "70 eV": 7.05, "100 eV": 7.03, "200 eV": 6.0, "500 eV": 3.87, "1000 eV": 2.46}, "its_peak": {"eV": 83, "Å²": 7.1}, "BEB_rate_coefficient_for_Maxwellian_electrons_m³_per_s": {"kT = 2 eV": 1.5e-16, "kT = 3 eV": 1.4e-15, "kT = 5 eV": 9.4e-15, "kT = 10 eV": 4.9e-14}, "agreement": "Its first level, at 11.17 eV, is 1% above ωB97M-V's vertical ionisation energy without its spin–orbit shift. Its peak is 5% above that on Hartree–Fock's levels, and its rate at kT = 3 eV is 2% below theirs."}, "in_ωB97M-V": {"dipole_moment_D": 2.38, "mean_polarisability_Å³": 6.72}, "atoms_in_ωB97X-D3(BJ)_Å": "Ni 0.000 0.000 0.000; H -1.348 0.145 0.676; Cl 1.331 -1.068 -1.254", "run_times": ["ωB97X-D3(BJ) relaxations of a neutral species, with its vibrations, and its single points in four functionals and with spin–orbit coupling, and its ions at that structure, its Hartree–Fock orbitals and its dipole in small fields, in PySCF (3 atoms): 480 s on 4 vCPUs (AMD EPYC).", "ωB97X-D3(BJ) single points of a neutral and its cation, with the neutral's Hartree–Fock orbitals and G0W0 levels, in PySCF (3 atoms): 23 s on 4 vCPUs (Intel Xeon)."]}